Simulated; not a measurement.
{"material": "amorphous Zr₅₁Ta₃₄Al₁₅ oxide", "nominal_atomic_percent": {"Al": 4.85, "O": 67.69, "Ta": 10.99, "Zr": 16.48}, "how_its_cells_were_made": "The learned potential PET-MAD-S 1.6 cooled 6 melts of about 100 atoms (starting temperature 4100 to 4400 K) at 90 to 97 K/ps, with its pressure corrected to DFT's, to 45% of their starting temperature, and then to 300 K in a few ps. VASP, in r²SCAN+rVV10 without spin, then relaxed each glass's atoms and volume at 0 K. Springs kept the hot anions from pairing. So fast a quench leaves more disorder than a real glass has, and the composition may really crystallise or unmix.", "cell": "Number 5 of 6. One cell's values scatter about the glass's.", "atoms_in_the_cell": {"Al": 5, "O": 69, "Ta": 11, "Zr": 17}, "structure": {"method": "A learned potential's quench, last relaxed in r²SCAN+rVV10 by our DFT code.", "cubic_cell_side_angstrom": 10.877, "positions_angstrom": {"Al": [[8.9, 9.1, 8.36], [0.32, 2.23, 10.64], [5.6, 4.5, 10.35], [3.29, 6.8, 6.94], [2.31, 0.58, 7.58]], "O": [[6.69, 1.83, 3.01], [7.24, 3.62, 10.81], [8.97, 0.73, 2.56], [3.18, 2.07, 8.35], [2.21, 6.93, 10.83], [1.0, 1.57, 6.9], [4.01, 9.26, 0.65], [8.5, 8.99, 0.17], [7.73, 9.02, 4.28], [6.28, 8.14, 0.73], [7.92, 6.17, 1.71], [2.24, 0.81, 2.88], [1.23, 10.54, 4.81], [9.57, 10.69, 4.61], [9.46, 2.77, 6.2], [4.02, 5.41, 10.07], [7.12, 1.0, 5.28], [0.05, 8.18, 4.86], [8.13, 4.86, 8.05], [10.82, 0.89, 9.47], [6.08, 1.17, 0.29], [6.36, 6.12, 10.24], [4.24, 6.62, 1.66], [9.28, 8.39, 6.78], [2.93, 10.23, 8.8], [5.62, 8.89, 9.38], [3.99, 5.24, 7.39], [7.77, 10.3, 8.89], [1.53, 7.15, 7.18], [1.41, 9.25, 10.85], [4.17, 1.65, 4.08], [3.09, 0.83, 0.31], [4.55, 3.47, 0.57], [3.59, 10.85, 6.46], [0.77, 5.36, 1.22], [8.55, 0.6, 0.15], [3.55, 7.81, 8.63], [1.78, 3.19, 10.69], [6.7, 10.2, 2.08], [4.38, 8.2, 6.44], [0.26, 2.35, 3.7], [9.4, 0.06, 7.17], [9.12, 5.5, 10.42], [2.91, 4.21, 2.7], [0.57, 9.46, 2.14], [8.8, 3.57, 2.85], [9.94, 5.69, 6.07], [10.44, 9.03, 9.22], [3.01, 6.31, 5.18], [0.47, 0.85, 1.03], [10.28, 5.62, 3.53], [5.3, 9.94, 4.21], [5.37, 3.37, 8.97], [5.39, 7.31, 3.85], [1.07, 4.3, 4.97], [5.39, 0.51, 8.63], [5.78, 2.61, 6.49], [8.32, 7.45, 8.85], [1.79, 6.91, 3.04], [8.21, 2.15, 8.52], [10.08, 7.33, 1.0], [6.27, 9.8, 6.85], [7.08, 6.63, 6.13], [3.21, 3.13, 5.78], [5.4, 4.27, 4.08], [10.49, 3.32, 8.91], [9.7, 3.08, 0.43], [3.2, 9.33, 2.89], [1.08, 9.9, 7.26]], "Ta": [[4.19, 3.41, 7.36], [8.72, 3.83, 9.52], [7.96, 7.09, 0.1], [10.62, 9.69, 5.86], [5.75, 2.51, 4.51], [10.2, 1.8, 7.64], [4.59, 9.54, 7.94], [7.64, 10.8, 3.71], [1.0, 7.4, 1.38], [2.41, 10.32, 1.29], [8.6, 6.46, 7.12]], "Zr": [[4.03, 5.82, 3.5], [2.67, 4.71, 0.58], [6.23, 8.33, 5.41], [9.64, 5.06, 1.66], [7.05, 0.8, 7.46], [4.45, 1.87, 10.19], [6.8, 10.18, 10.72], [0.1, 0.39, 3.14], [2.23, 2.89, 4.02], [5.18, 8.75, 2.39], [1.55, 8.57, 8.73], [4.52, 7.33, 10.5], [10.22, 10.25, 10.87], [0.91, 6.39, 4.93], [9.97, 3.85, 4.56], [3.33, 10.64, 4.45], [7.86, 2.1, 1.28]]}}, "density": {"method": "The volume that VASP's r²SCAN+rVV10 gave after the learned potential's quench.", "known_error": "It was 4% from the measured density (root mean square) in 45 oxide glasses and dense films.", "g_per_cm3": 6.17}, "thermal_conductivity": {"method": "Calculated by the harmonic theory of Allen and Feldman, in r²SCAN+rVV10 without spin, by our plane-wave PAW DFT code. That relaxed the cell's atoms again at its volume, to 0.003 eV/Å, and found its force constants by perturbation theory, at 500 eV and Γ. They were interpolated to 4×4×4 wavevectors, with the long-ranged forces of the Born charges. A mode's diffusivity sums its couplings to the others by the heat flux, and we gave that sum's delta function a Gaussian's standard deviation of 1.2 meV, which is four spacings of the lower half of the modes. The modes have Bose–Einstein statistics, and the structure is frozen at every temperature. Anharmonicity, the long free paths of sound waves, any electrons' heat and a film's interfaces are left out.", "known_error": "It usually reads low, and it failed its check on films. For about 55 bulk oxide glasses at room temperature, it gave a median 0.8 of the measured value, and 0.65 to 1.1 for eight in ten. About a quarter of those were measured as diffusivities, which we multiplied by our own heat capacities. For 19 oxide and nitride films the median was 0.8 too, but that range was 0.5 to 1.6, and it predicted the changes between one laboratory's films no better than assuming none. In–Zn and In–Ga–Zn oxides read 0.45 to 0.75, and no oxide of Hf or Zr could be checked. Other temperatures are nearly unchecked, and the cold values can be much lower still, as Si₃N₄'s was at 100 K.", "cautions": ["Some of these results are doubtful; see the notes after them."], "at_300_k_w_per_m_k": 0.904, "along_x_y_and_z_at_300_k_w_per_m_k": [0.818, 0.944, 0.949], "by_temperature_w_per_m_k": {"100 K": 0.433, "150 K": 0.609, "200 K": 0.739, "250 K": 0.835, "300 K": 0.904, "400 K": 0.991, "500 K": 1.04, "600 K": 1.07}, "notes_on_the_results": {"cautions": ["In this cell, some interpolated modes away from Γ are imaginary, and are left out."]}}, "dielectric_response": {"method": "Perturbation theory in r²SCAN+rVV10 by our DFT code, on a shifted 2×2×2 mesh, with the ions' part from the harmonic modes at Γ. One soft mode can dominate that part in a cell.", "known_error": "These weren't themselves checked against measurements. In 356 oxide cells both constants were a median 2% above those of a method in VASP, whose static constant erred by about 25% against measured oxides. That one was 1.6 to 1.8 times too high for five of nine films with much La or Zr, and only 0.4 to 0.6 of the four highest measured constants, those of Nb₂O₅, SrTa₂O₆, LaLuO₃ and a bismuth borate.", "electronic_dielectric_constant": 4.35, "static_dielectric_constant": 20.0, "mean_born_charges_e": {"Al": 3.14, "O": -2.43, "Ta": 5.77, "Zr": 5.19}}, "run_times": ["r²SCAN+rVV10 relaxation, perturbation theory with a field and Allen–Feldman sums in our DFT code (102 atoms): 488 s on 16 vCPUs (AMD EPYC)."]}